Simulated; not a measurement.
{"formula": "LiSbF6", "space_group": "R-3", "property": "point defect", "of": {"defect": "S on F's site"}, "method": {"name": "HSE06 supercell at one k-point, with the atoms held where r²SCAN left them after a search in PBEsol, and corrected for its size", "program": "VASP 6.6.1, with our DFT code for the band gap and the permittivities, and pydefect 0.10.1 for the correction"}, "notes": ["Charges from +3 to −1 were calculated, in a supercell of 64 atoms whose images lie 10.2 Å apart. There, at one mean-value k-point, away from Γ, VASP relaxed 15 defect structures with PBEsol, and then, with r²SCAN, the best at each charge that the defect held. A relaxation stops, often at its first step in the second functional, once it is predicted to gain under 4 meV more in the first or 8 meV in the second, and that gain is counted. One that runs out of steps may have up to 50 meV left. The size correction (after Kumagai and Oba) uses a static permittivity of 4.7 to 5.2 by axis.", "The remaining notes are on the crystal's structure and ground state.", "The gap of a halide in r²SCAN is typically 25 to 35% too narrow, by our tests."], "caution": "Some of these results are doubtful; see the notes after them.", "values": {"host_band_gap_eV": 7.76, "stable_charges": [3, 2, 1, 0, -1], "further_charges_may_be_stable": true, "transition_levels": [{"charges": "+3/+2", "above_valence_band_eV": 2.31, "below_conduction_band_eV": 5.45}, {"charges": "+2/+1", "above_valence_band_eV": 2.84, "below_conduction_band_eV": 4.92}, {"charges": "+1/0", "above_valence_band_eV": 3.54, "below_conduction_band_eV": 4.22}, {"charges": "0/-1", "above_valence_band_eV": 5.9, "below_conduction_band_eV": 1.86}]}, "structure": {"cell": {"a": 5.09, "c": 13.609}, "sites": [["Li", "3a", 0, 0, 0], ["Sb", "3b", 0, 0, 0.5], ["F", "18f", 0.0113, 0.3856, 0.2471]], "relaxed_in": "r²SCAN", "starting_structure": "a calculated one from the Materials Project"}, "ground_state": {"method": "r²SCAN", "program": "our DFT code", "energy_above_hull_meV_per_atom": 0, "magnetic_order": "none"}, "notes_on_the_results": {"notes": ["VASP then ran HSE06 on five of the defect's structures and on the perfect cell, with the atoms held. Those are the states that were stable in r²SCAN or might become so, and the hybrid hasn't tested any other charge. The valence-band top is the perfect cell's highest level, moved by r²SCAN's step from its k-point to the true top, and the gap of 7.8 eV is HSE06's by our DFT code. These values leave out spin–orbit coupling, which hardly changes the ground state's gap.", "As the Fermi level rises through the gap, the defect's charge goes from +3 to +2, then +1, then 0, then −1. (+3/+2) lies 2.31 eV above the valence-band top and 5.45 eV below the conduction-band bottom. (+2/+1) lies 2.84 eV above the valence-band top and 4.92 eV below the conduction-band bottom. (+1/0) lies 3.54 eV above the valence-band top and 4.22 eV below the conduction-band bottom. (0/−1) lies 5.90 eV above the valence-band top and 1.86 eV below the conduction-band bottom.", "Counting from the valence-band top, the study from r²SCAN's energies, in the same gap, has (+3/+2) at 2.01 eV; (+2/+1) at 2.82 eV; (+1/0) at 3.44 eV; (0/−1) at 5.92 eV.", "At a charge of −1, it has 1 Sb at 2.23 Å and 1 Li at 2.35 Å, where F had 1 Sb at 1.89 Å and 1 Li at 2.01 Å, and lies 0.6 Å off the site. At a charge of 0, with one unpaired electron and 86% of the atoms' spin on one S, it has 1 Sb at 2.34 Å, 1 Li at 2.45 Å and 3 F at 2.76 to 2.80 Å, where F had 1 Sb at 1.89 Å, 1 Li at 2.01 Å and 1 F at 2.86 Å, and lies 0.6 Å off the site. At a charge of +1, it has 2 F at 1.89 to 2.28 Å, where F had 1 Sb at 1.89 Å and 1 Li at 2.01 Å (of which 1 Li is now 2.59 Å away and 1 Sb is now 2.49 Å away), and lies 0.9 Å off the site, and one F atom has moved 0.8 Å towards the defect's site. At a charge of +2, with one unpaired electron and 79% of the atoms' spin on one S, it has 1 F at 1.64 Å, where F had 1 Sb at 1.89 Å and 1 Li at 2.01 Å (of which 1 Li is now 2.96 Å away and 1 Sb is now 2.61 Å away), and lies 1.0 Å off the site, and one F atom has moved 0.9 Å towards the defect's site. At a charge of +3, it has 2 F at 1.57 to 1.62 Å, where F had 1 Sb at 1.89 Å and 1 Li at 2.01 Å (of which 1 Li is now 3.13 Å away and 1 Sb is now 2.67 Å away), and lies 1.2 Å off the site, and 2 F atoms have moved 0.8 to 0.9 Å towards the defect's site.", "At a charge of +2, HSE06 leaves a force of 1.0 eV/Å, net of any in the perfect cell, on an atom, so that state might gain up to some tenths of an eV by relaxing.", "At a charge of +3 at least one starting structure didn't settle, or rearranged the whole cell, and is left out.", "No charge more positive than +3 was calculated, though it may reach one, so a level may be missing. Only the nearest neighbours are listed, so longer bonds may be left out.", "HSE06 often makes so wide a gap too narrow, by a few tenths of an eV or, in the widest, by over 2 eV, so levels may lie further from one edge or both than is given, and one just inside the true gap may be missed.", "The remaining notes are on the crystal's structure and ground state.", "Learned potentials relaxed some other structures of this formula and put them higher, and DFT didn't calculate them, so one may still be lower."], "on_the_method": {"known_error": "Only two deep acceptors' levels were checked, which were 0.06 and 0.13 eV deeper than measured."}}, "run_times": {"this_property": ["Our DFT code, r²SCAN single point (8 atoms, 98 k-points): 5 s on 4 vCPUs (AMD EPYC).", "Our DFT code, HSE06 single point with band energies (8 atoms, 4×4×4 k-mesh, bands at 1 k-point): 11 s on 16 vCPUs (AMD EPYC).", "Our DFT code, r²SCAN single point with band energies (8 atoms, 6×6×6 k-mesh, bands at 4 k-points): 4 s on 4 vCPUs (AMD EPYC).", "Our DFT code, r²SCAN DFPT Γ-point phonons, permittivity and Born charges with their ground state (8 atoms, 98 k-points, further k-points of its own for the field's response): 11 s on 16 vCPUs (AMD EPYC).", "pydefect, finite-size charge corrections, 20 runs: 2 to 3 s each on 4 vCPUs, summing to 48 s.", "Its runs, timed or not, include those on the perfect crystal, and the semilocal search for the defect's structures."]}}